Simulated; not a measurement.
{"formula": "DyYO2(CN2)", "space_group": "P3m1", "property": "refractive index and optical absorption", "method": {"name": "r²SCAN by independent particles, moved to HSE06's gap, without excitons, local fields, phonons or spin–orbit coupling", "program": "our DFT code", "known_error": "We have no test with 4f electrons held in the core, and in our tests on 54 other crystals with direct gaps over 1.2 eV, it missed the refractive index measured below the gap by 3% on average."}, "notes": ["Local fields, which are strong in a molecule or a molecular ion, would lower the index most along its bonds, and can halve the birefringence, though they hardly changed a carbonate's. The 4f electrons of Dy are held in the core, so every transition from or to them is missing, and the real crystal can absorb light below these onsets.", "The remaining notes are on the crystal's structure and ground state.", "Dy is calculated as trivalent, with its 4f electrons held in the core, so their moment and levels are left out. Its PAW file is pslibrary's, regenerated with an added f projector that was set by agreement with VASP.", "The gap in r²SCAN is usually too narrow, but the 4f levels that are left out, above all Pr's and Tb's, can really lie inside a wide gap, and make the real one narrower still."], "values": {"refractive_index_at_long_wavelengths": 1.95, "electronic_permittivity": 3.79, "refractive_index_at_589_nm": 1.98, "refractive_index_at_589_nm_by_polarisation": {"across c": 1.86, "along c": 2.21}, "birefringence_at_long_wavelengths": 0.321, "birefringence_at_589_nm": 0.35, "abbe_number": 38, "onset_of_direct_absorption_at_1_per_μm_eV": 5.96, "onset_above_band_gap_eV": 0.76, "onset_of_direct_absorption_at_10_per_μm_eV": 6.28, "direct_absorption_at_589_nm_per_μm": 0, "efficiency_of_an_ideal_solar_cell_0.5_μm_thick_by_direct_absorption_percent": 0.0}, "structure": {"cell": {"a": 3.707, "c": 8.167}, "sites": [["Dy", "1a", 0, 0, 0], ["Y", "1b", "1/3", "2/3", 0.3545], ["C", "1c", "2/3", "1/3", 0.6771], ["O", "1a", 0, 0, 0.2795], ["O", "1b", "1/3", "2/3", 0.0737], ["N", "1c", "2/3", "1/3", 0.5268], ["N", "1c", "2/3", "1/3", 0.8272]], "relaxed_in": "r²SCAN", "starting_structure": "a calculated one from the Open Quantum Materials Database"}, "ground_state": {"method": "r²SCAN", "program": "our DFT code", "energy_above_hull_meV_per_atom": 0, "magnetic_order_without_4f_moments": "none"}, "notes_on_the_results": {"notes": ["Every transition is moved up by 0.83 eV, which makes the least direct gap 5.20 eV, as in HSE06. That is also its band gap, to within 0.02 eV.", "The transition across r²SCAN's least direct gap, at Γ, is forbidden or nearly so: its Kane energy 2|p|²/m is under 0.01 eV. The first transition at that point whose mean Kane energy is 1 eV or more lies 0.78 eV higher.", "Direct absorption that is under 1 per μm, but can still matter in a thick piece, begins at the least direct gap of 5.20 eV.", "Some polarisation reaches 1 per μm at 5.92 eV, and at 6.01 eV all of them do, a spread of 0.09 eV. By axis, it is first reached at 6.01 eV across c and 5.92 eV along c.", "Up to 12 eV, the mean ε₂, smoothed by 0.1 eV, has peaks of 6.8 at 7.4 eV, 6.6 at 8.5 eV and 4.4 at 9.9 eV.", "The onsets share the error of HSE06's gap. In our tests on crystals other than halides to which it gave 4 to 6 eV, HSE06 missed 14 measured band gaps by 0.4 eV on average, nearly always too narrow, and 28 edges of absorption by as much, either way."]}, "run_times": {"this_property": ["Our DFT code, HSE06 single point with band energies (7 atoms, 75 k-points, bands at 5 k-points): 33 s on 16 vCPUs (Intel Xeon).", "Our DFT code, r²SCAN single point with independent-particle optics (7 atoms, 243 k-points, 56 bands, k·p interpolation between the k-points): 15 s on 4 vCPUs (AMD EPYC).", "Our DFT code, r²SCAN single point with independent-particle optics (7 atoms, 243 k-points, 1 k-point for the optics, 23 empty bands): 7 s on 4 vCPUs (AMD EPYC).", "Together these used 10 vCPU-minutes."]}}